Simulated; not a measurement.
{"formula": "MgMn3Rh4", "space_group": "Pmmm", "property": "barrier to an atom's migration", "of": {"atom": "Rh", "mechanism": "vacancy", "path": "the easiest that leads in all three directions"}, "method": {"name": "r²SCAN in a supercell, on paths from nudged elastic bands in the learned potential PET-OMat", "program": "The DFT code, with UPET 0.3.1 and ASE 3.30 for the paths", "known_error": ""}, "notes": ["The barrier is the least energy, above the lowest form of one isolated vacancy, at which the hops that were found join into one network in three directions. The energy to make the vacancy, its binding to other defects, and zero-point motion are left out.", "The supercell has 128 atoms and repeats every 10.5 Å, with the crystal's lattice held. The vacancy is neutral, since the crystal is a metal.", "The potential's own figures and the size corrections come from structures that the learned potential PET-OMat relaxed and DFT didn't. The potential was trained on PBE.", "Only hops between Rh's own sites were tried, though in an alloy a path through another element's may be lower.", "Each energy has its own size correction, for the strain between the defect and its periodic copies, which the potential finds in a cell of 256 atoms.", "For such a defect a potential can be much farther from DFT than for a simple ion in a salt. PET-OMat takes no spins as input, and learned mostly from parallel ones.", "An element's sites are numbered in the order in which the structure lists them.", "The search follows a limited number of forms and hops, and can miss a lower path.", "Fixed settings of the search for hops, unless a run says otherwise: BFGS relaxes the defect's forms to 0.015 eV/Å or for 150 steps, whichever comes first. Each hop is first relaxed halfway along, in up to 5 of the roomiest ways past the atoms in between. Only hops that may bear on a barrier, and a few more, get a band, by one of those ways. Another way gets one only if its middle lies below that band's top, so a lower way can be missed. A band starts with 5 to 9 images between its ends, and has springs of 1 eV/Å² and the improved tangent. FIRE moves it to 0.3 eV/Å or for 25 steps, and then, with its top image climbing and looser limits for the others, to 0.04 eV/Å or for 80 steps. A band that passes a resting place is split there. A top image that hasn't settled is then moved on its own, by BFGS. A hop is given up if its ends relax to other places, if over 0.12 eV/Å is left on its top image, or if an atom jumps over 2.2 Å between images. In a larger cell BFGS relaxes each form and saddle to 0.01 eV/Å or for 110 steps, with a saddle kept from moving along its unstable mode, or along its band if none is found. It counts as lost there if its fastest atom's distance to one of its 4 nearest neighbours changes by over 0.3 Å. Any band still running 120 minutes into the search is stopped, and so is any relaxation at 180 minutes.", "Fixed settings of the denser bands in PET-OMat: up to 12 hops that still have no saddle, and may decide the easiest path or the barrier that was asked for, get such bands from two starts, and keep the lower. Those have 7 to 35 images between their ends, whatever number the run has set, and springs of 5 eV/Å². FIRE moves them whole for up to 250 steps, and only then do their top images climb, by BFGS. They are given up 220 minutes into the search, and in this potential the search's other two limits on time are 180 minutes longer than usual.", "Fixed settings of DFT's correction of a hop: it takes up to 10 quasi-Newton steps, which start from the potential's force constants and move no atom over 0.2 Å. They end once the next is predicted to change the energy by under 0.02 eV, or 0.06 after the last that is allowed, and that change is added. A saddle whose first forces reach 0.15 eV/Å (rms) is also tested by a step off it, if any step is left.", "The remaining notes are on the crystal's structure and ground state.", "r²SCAN can give a metal moments that are too large, or that the real one lacks, and can choose the wrong order.", "r²SCAN's large moments on Mn made several metals' volumes over 5% too large in our tests."], "caution": "Some of these results are doubtful; see the notes after them.", "values": {"barrier_in_all_three_directions_eV": 2.69, "hops_calculated_in_DFT": [{"between": "Rh1 and Rh1", "length_Å": 3.05, "direction": "along a", "saddle_above_the_lowest_form_eV": 2.43}, {"between": "Rh3 and Rh2", "length_Å": 3.01, "direction": "along ⟨021⟩", "saddle_above_the_lowest_form_eV": 2.51}, {"between": "Rh1 and Rh3", "length_Å": 3.06, "direction": "along ⟨021⟩", "saddle_above_the_lowest_form_eV": 2.69}, {"between": "Rh1 and Rh3", "length_Å": 4.32, "saddle_above_the_lowest_form_eV": 3.79}], "neighbours_of_the_moving_atom": {"at_the_limiting_saddle": "2 Mn at 2.37 Å and 2 Mg at 2.48 Å", "nearest_other_atom_there": "Rh at 3.22 Å", "nearest_Mn_there_had_they_not_moved": "2.04 Å", "nearest_Mn_when_it_is_on_its_lattice_site": "6 at 2.62 Å"}, "size_correction_in_the_barrier_eV": 0.11, "by_the_learned_potential_alone": {"barrier_in_all_three_directions_eV": 2.65, "energies_along_the_limiting_hop_without_size_correction_eV": [0.0, 0.54, 1.82, 2.54, 1.97, 0.82, 0.29], "limiting_hop_bows_by_Å": 0.3}}, "structure": {"cell": {"a": 3.053, "b": 4.276, "c": 8.618}, "sites": [["Mg", "1a", 0, 0, 0], ["Mn", "1c", 0, 0, 0.5], ["Mn", "2r", 0, 0.5, 0.2507], ["Rh", "1f", 0.5, 0.5, 0], ["Rh", "1h", 0.5, 0.5, 0.5], ["Rh", "2s", 0.5, 0, 0.2537]], "relaxed_in": "r²SCAN", "starting_structure": "a calculated one from the Alexandria database"}, "ground_state": {"method": "r²SCAN", "program": "dft", "energy_above_hull_meV_per_atom": 0, "magnetic_order": "antiferromagnetic"}, "notes_on_the_results": {"notes": ["As the potential relaxes it, without DFT, the vacancy is lowest at Rh1. It is 0.31 eV higher at Rh3 and 0.47 eV higher at Rh2.", "The supercell's net moment is 0.0 μB with the vacancy at rest, and 0.2 at the saddle, where the moving Rh has 0.4. Each was started from one pattern of spins, and other states of the spins or orbitals, which weren't searched, could shift the barrier. Hops that differ only in the spins of their two sites count as one, so another of them may be lower.", "On the potential's vacancy and saddle, r²SCAN found forces of 0.06 eV/Å (rms). Relaxing them in r²SCAN moved atoms by up to 0.14 Å. That took 1 step for the vacancy and 1 step for the saddle.", "Of 13 candidate hops, the potential has a finished band for 7. The search dropped 6 of the 13 beforehand, for lying over about 5 eV halfway or for sliding to another resting place. With no correction for the cell's size, it has the limiting hop's top at 2.54 eV. The lowest hops that this calculation left to the potential are one from Rh3 to Rh3, of 3.05 Å along a, with its top at 2.66 eV; one from Rh2 to Rh2, of 3.05 Å along a, at 2.76 eV; one from Rh3 to Rh3, of 4.37 Å along c, at 3.51 eV.", "The easiest path, which crosses the crystal along a, takes 2.43 eV, by a calculation that rests partly on structures which only the potential relaxed.", "In the supercell the potential has 2.38 eV for the saddle that limits its own easiest path, and on the same structures, with no atom moved, a second potential, MACE-MPA-0, has 2.80 eV."]}, "run_times": {"this_property": ["The learned potential PET-OMat, relaxations and nudged elastic bands for a vacancy's hops, then single points of the smaller cell in MACE-MPA-0 (127 atoms, at least 7 paths, minima and saddles relaxed again with 255 atoms): 40 min on 16 vCPUs (AMD EPYC).", "The learned potential PET-OMat, finite-difference Hessian to precondition DFT's steps, 5 runs (127 atoms): 81 s to 2.2 min each on 4 vCPUs, summing to 8.2 min.", "r²SCAN single point, 12 runs (127 atoms, 32 k-points, spin-polarised): 4.7 to 23 min each on 16 vCPUs (Intel Xeon), summing to 2.6 h.", "Together these used 54 vCPU-hours."]}}